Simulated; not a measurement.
{"formula": "Ag5AsSe4", "space_group": "P1", "property": "surface energy and band edges", "of": {"face": "(0 1 -1)", "terminations": ["half a plane of Ag, with Se at 0.56 Å beneath it as cut", "half a plane of Ag, with Se at 0.99 Å beneath it as cut"]}, "method": {"name": "r²SCAN+rVV10 on a slab", "program": "dft"}, "notes": ["The cut leaves half of one plane on each side, and a face that ends in a whole plane can have very different values.", "The slab's two sides differ, so its energy and stress are their means, and any pair of numbers is in the order of the terminations.", "The slab is bare and stoichiometric. A learned potential (PET-OMat) chose its cut.", "The remaining notes are on the crystal's structure and ground state.", "r²SCAN+rVV10 puts Cu's and Ag's filled d levels too high, so such a compound's gap is typically 0.6 to 1.1 eV too narrow, and can close."], "caution": "Some of these results are doubtful; see the notes after them.", "values": {"mean_surface_energy_J_per_m2": null, "ionisation_energy_eV": null, "electron_affinity_eV": null}, "structure": {"cell": {"a": 4.361, "b": 6.647, "c": 7.8, "alpha": 94.12, "beta": 91.54, "gamma": 80.26}, "sites": [["Ag", "1a", 0, 0, 0], ["Ag", "1a", -0.3231, 0.2963, 0.6479], ["Ag", "1a", 0.2505, 0.983, 0.6653], ["Ag", "1a", 1.1072, 0.5625, 0.8159], ["Ag", "1a", 0.4352, -0.0041, 0.2994], ["As", "1a", 0.1121, 0.5599, 0.3138], ["Se", "1a", -0.0777, 0.2426, 0.3501], ["Se", "1a", 0.4154, 0.2237, 0.9179], ["Se", "1a", 0.8449, 0.7511, 0.5593], ["Se", "1a", 0.7465, 0.7, 0.0988]], "relaxed_in": "r²SCAN+rVV10", "starting_structure": "a calculated one from the Alexandria database", "slab": {"atoms": 80, "thickness_A": 20.7, "surface_cell": {"a": 8.72, "b": 9.88, "gamma": 84.7}}}, "ground_state": {"method": "r²SCAN+rVV10", "program": "dft", "energy_above_hull_meV_per_atom": 28, "magnetic_order": "none"}, "notes_on_the_results": {"notes": ["As cut, the slab has an electric field inside, from a polar cut or from charge that passes between its sides, and it wasn't relaxed. Another termination of this face needn't have one. Such a field tilts a slab's levels, and makes its energy depend on its thickness. So its figures are unreliable, and none is given as a value.", "The cut breaks 7.0 Ag–Se (2.58 to 3.07 Å) and 2.3 As–Se (2.43 Å) bonds per nm², besides 5.8 Ag–Ag (2.84 to 3.27 Å) and 4.7 Ag–Se (3.35 to 3.43 Å) contacts, for the two new faces together.", "The remaining notes are on the crystal's structure and ground state.", "The crystal's relaxation moved far from the starting structure."], "on_the_method": {"known_error": "None applies, since it gives no value."}}, "run_times": {"this_property": ["The learned potential PET-OMat, first guess at the structure, which DFT may not use (10 atoms): 12 s on 4 vCPUs (AMD EPYC).", "The learned potential PET-OMat, screening and relaxations of candidate slabs, 5 runs (at most 128 atoms): from 97 s (1 face) to 4.8 min (14 faces) on 16 vCPUs, summing to 12 min.", "r²SCAN+rVV10 single point, 35 runs: from 15 s (20 atoms, 36 k-points) to 23 min (100 atoms, 35 k-points, cell with vacuum) on 16 vCPUs, summing to 2.1 h.", "r²SCAN+rVV10 single point, 4 runs (10 atoms): from 27 s (72 k-points) to 34 s (60 k-points) on 4 vCPUs (Intel Xeon), summing to 2.0 min.", "r²SCAN+rVV10 relaxation in a fixed cell, 5 runs (cell with vacuum): from 52 s (30 atoms, 8 k-points, 8 steps) to 7.7 min (60 atoms, 9 k-points, 12 steps) on 16 vCPUs, summing to 15 min.", "r²SCAN+rVV10 single point with band energies, 2 runs (cell with vacuum): 3.0 min (40 atoms, 21 k-points, bands at 26 k-points) and 12 min (60 atoms, 49 k-points, bands at 20 k-points) on 16 vCPUs (Intel Xeon).", "r²SCAN+rVV10 single point with band energies, 2 runs (10 atoms, bands at 1 k-point): 23 s (40 k-points) and 34 s (72 k-points) on 4 vCPUs (Intel Xeon).", "HSE06 single point with band energies (10 atoms, 72 k-points, bands at 4 k-points): 1.7 min on 16 vCPUs (Intel Xeon).", "HSE06 single point (30 atoms, 8 k-points, cell with vacuum): 3.6 min on 16 vCPUs (Intel Xeon).", "Together these used 47 vCPU-hours.", "These runs were for 9 cuts of its faces together."]}}